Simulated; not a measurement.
{"material": "amorphous SiO₂/largely crystalline HfO₂ with an oxide layer of 75% Ti and 25% In", "family": "dipole layers between amorphous silica and largely crystalline hafnia", "design": {"dopant": "In", "codopant": "Ti", "share": 75}, "added_cations_1e14_per_cm2": {"In": 1.81, "Ti": 5.44}, "method": "Learned potentials made this structure. NEP89 quenched the two films, and PET-MAD relaxed them, and then, with every mass set to 25 u, melted the middle of the stack at 5000 K, held it at 3200 K for 4.5 ps, cooled it to 1400 K in 9 ps and then to 100 K, and relaxed it. r²SCAN at 500 eV (PAW, Γ point, dipole correction) then relaxed it for up to 12 steps, towards 0.12 eV/Å. Atoms tagged 0 stayed where the potentials put them, and those tagged 2 moved as one body. The undoped stacks' and crystalline oxides' values were calculated beforehand in the DFT code, with the same PAW files. A threshold shift is the vacuum step of a blank, which is the same stack with a layer of HfO₂, less this stack's.", "check_against_measurements": "This method missed its check: for six elements, differences between mean shifts were 0.32 V off, where 0.25 was allowed and predicting no change gives 0.44. That supports a large change's direction, and not its size. The other quantities are unchecked. No measured shift was compared for In. Measured with Ti alone, in other stacks: about +0.25 V for 1 nm of its oxide (Maeng et al., Applied Physics Letters 96, 082905, 2010).", "limits": "There is no silicon channel, gate metal or fixed charge, and the layer was put at the interface by hand. The potentials have no explicit long-range electrostatics. PET-MAD's energies favour large dipoles more than r²SCAN's do, so it probably exaggerates differences between layers. The slab's free faces can set its gap. The melt's height is fixed by an assumed volume for each oxide, which the added thickness mostly repeats.", "note": "This is one small glass. Its step scatters from glass to glass by 0.6 to 1.2 V, depending on the layer, so only the mean of many is a prediction. A state's shares are as the DFT code divides it among the atoms, and another division would give other shares.", "zero_of_the_shifts": "The blank only adds HfO₂ to HfO₂, which should shift nothing, yet its vacuum step lies 0.26 ± 0.05 V from that of the stack with no layer, for an unknown cause. So the zero of these shifts is unsure by about that much, and those from the blank were mostly more negative than the measured ones. This layer's mean shift is negative from the blank and positive from the stack with no layer, so the calculation doesn't show which way it moves a threshold.", "threshold_shift_of_all_cells_V": {"mean": -0.133, "standard_error": 0.06, "cells": 127, "mean_from_the_stack_with_no_layer": 0.128}, "r2SCAN": {"vacuum_step_hafnia_less_silica_eV": -1.192, "slab_gap_eV": 2.747, "highest_filled_state_shares": {"Si": 0.03, "O": 0.95, "Hf": 0.0, "Ti": 0.0, "In": 0.01}, "lowest_empty_state_shares": {"Si": 0.01, "O": 0.21, "Hf": 0.01, "Ti": 0.71, "In": 0.06}, "threshold_shift_V": 0.796, "largest_force_left_eV_per_angstrom": 0.086, "dopants": {"In": {"effective_coordination_number": 4.52, "oxygen_bond_angstrom": 2.116, "share_of_its_oxygens_on_Si": 0.8, "share_of_its_oxygens_on_Hf": 0.4}, "Ti": {"effective_coordination_number": 4.8, "oxygen_bond_angstrom": 1.903, "share_of_its_oxygens_on_Si": 0.38, "share_of_its_oxygens_on_Hf": 0.72}}, "Si_O_Si_bridges": 38, "oxygens_on_one_Si": 21, "O_O_bonds": 0}, "structure_from_the_learned_potentials": {"cell_angstrom": [10.5, 10.5, 30.0], "elements": "Si O O Si Si Si Si O O Si Si O Si O O O O O O Si O O Si O O O O Si O Si O Si O O O O O O Si O O O Si O Si O Si Si O Si O Si Si O O Si O O O O O O O Si O Si O O O O O O O O O O Hf O O O O O O Hf Hf O Hf Hf Hf Hf O Hf O O Hf Hf Hf O O O O O O Hf Hf O O O O O O O Hf O O Hf O O O O O Hf O Hf O O O O O O O Hf O Hf O Hf Hf O O O Hf O Hf Hf Ti O Ti O Ti O O O Ti In In O O O O O O O O Ti Ti O O", "tags": "11100111110010101000110110011010100010101011100001110010100110110111010111121121121111111211121121112122112111212211122121112212122112112111221111111111111111111111111", "positions_angstrom": [[10.107, 0.946, 15.847], [4.505, 3.875, 12.759], [3.753, 8.698, 12.152], [3.596, 3.694, 6.641], [5.059, 10.08, 8.461], [5.895, 6.287, 15.792], [0.322, 4.244, 12.846], [6.361, 8.492, 11.585], [9.468, 0.832, 14.369], [8.588, 0.135, 13.202], [6.963, 6.134, 8.228], [6.933, 4.547, 8.519], [0.043, 9.597, 11.089], [4.485, 0.013, 5.25], [6.72, 3.065, 17.189], [4.47, 0.942, 7.764], [10.015, 2.947, 12.323], [0.477, 1.61, 7.908], [4.698, 9.013, 7.313], [1.615, 8.083, 7.1], [2.469, 5.886, 15.564], [10.155, 5.962, 9.379], [4.222, 6.594, 6.594], [8.604, 7.035, 11.346], [8.332, 3.616, 10.588], [10.227, 4.294, 7.25], [6.672, 10.283, 8.627], [5.021, 9.364, 11.44], [3.323, 4.792, 10.605], [5.058, 1.201, 6.247], [8.024, 1.272, 12.188], [3.952, 9.093, 5.849], [10.04, 10.388, 9.758], [4.401, 7.62, 5.313], [2.312, 8.982, 5.89], [0.42, 6.954, 7.027], [10.192, 4.449, 14.329], [8.428, 6.353, 7.526], [3.012, 3.608, 9.514], [5.656, 6.439, 7.336], [9.403, 9.612, 12.274], [4.059, 3.789, 8.188], [2.675, 1.527, 15.236], [3.142, 2.197, 10.275], [7.227, 3.255, 9.448], [4.502, 2.638, 5.797], [7.608, 0.792, 7.728], [0.862, 3.185, 7.725], [8.03, 2.126, 8.6], [7.036, 7.103, 11.09], [5.216, 6.273, 14.264], [10.092, 6.624, 10.843], [9.959, 5.845, 7.766], [2.048, 3.235, 6.625], [0.39, 8.033, 10.793], [10.395, 0.1, 8.162], [6.76, 7.061, 9.518], [1.39, 3.783, 9.151], [3.802, 5.15, 5.992], [4.545, 9.762, 9.948], [1.2, 0.998, 15.646], [8.996, 0.065, 7.299], [1.886, 3.867, 12.724], [3.145, 4.754, 12.219], [0.916, 9.347, 7.9], [8.447, 2.839, 11.996], [5.974, 2.636, 10.188], [5.314, 0.246, 12.338], [6.688, 1.162, 6.412], [0.123, 5.582, 11.95], [2.917, 7.122, 7.508], [6.366, 5.857, 11.87], [3.48, 7.684, 21.17], [0.717, 8.777, 20.098], [4.997, 0.393, 18.491], [6.816, 0.356, 24.75], [3.368, 7.332, 14.438], [3.084, 6.198, 12.839], [8.746, 6.133, 23.11], [4.864, 7.562, 16.214], [8.021, 8.58, 18.384], [10.01, 4.093, 22.368], [4.389, 2.937, 17.901], [2.688, 9.133, 19.866], [8.961, 5.346, 15.542], [6.483, 6.405, 18.763], [6.878, 10.437, 19.786], [8.297, 2.553, 18.346], [0.352, 2.435, 21.361], [5.343, 5.933, 23.619], [8.986, 7.385, 20.802], [5.674, 2.353, 21.788], [10.271, 7.419, 18.024], [3.656, 9.524, 23.578], [9.875, 9.29, 18.579], [10.391, 5.982, 21.789], [7.682, 7.711, 22.403], [4.036, 2.529, 20.564], [7.432, 6.993, 16.124], [10.192, 5.428, 19.831], [6.728, 4.934, 24.593], [7.458, 0.723, 17.905], [0.448, 7.634, 22.873], [5.576, 9.975, 23.559], [5.226, 7.12, 20.139], [6.477, 8.625, 20.75], [7.49, 2.799, 22.66], [7.69, 4.374, 19.266], [9.943, 2.671, 19.514], [6.181, 6.298, 21.814], [2.068, 2.596, 22.494], [10.205, 6.884, 15.494], [2.82, 0.668, 22.322], [6.141, 8.004, 23.73], [2.251, 8.286, 16.448], [3.994, 9.305, 16.942], [9.537, 2.135, 16.757], [6.461, 0.388, 21.942], [4.702, 4.22, 22.596], [3.682, 0.895, 16.394], [3.589, 6.664, 24.121], [3.088, 4.254, 21.442], [4.375, 5.156, 19.916], [8.613, 6.328, 18.889], [8.624, 9.39, 23.021], [9.968, 0.924, 22.465], [6.778, 2.006, 20.0], [8.98, 2.52, 24.699], [1.548, 3.793, 20.227], [1.916, 5.759, 22.087], [4.536, 1.41, 23.146], [3.155, 1.548, 18.929], [2.402, 10.221, 18.24], [8.258, 1.049, 23.58], [9.367, 4.828, 17.428], [10.239, 9.454, 21.805], [8.382, 4.176, 23.794], [1.742, 8.522, 13.871], [3.854, 10.402, 20.785], [1.598, 0.988, 20.481], [2.539, 7.792, 22.877], [1.534, 9.723, 22.626], [5.799, 4.416, 18.572], [3.066, 4.31, 16.791], [0.572, 4.089, 18.697], [1.866, 2.882, 17.897], [2.5, 9.805, 13.01], [8.957, 10.259, 20.16], [5.571, 0.039, 14.351], [4.128, 9.362, 14.63], [5.926, 10.021, 16.26], [4.121, 8.23, 18.748], [5.718, 1.471, 16.976], [4.65, 2.074, 11.575], [7.757, 9.054, 16.284], [9.711, 10.006, 16.624], [5.752, 1.661, 15.026], [3.032, 1.024, 13.737], [7.415, 3.585, 13.003], [6.974, 4.981, 15.065], [5.057, 5.178, 16.806], [1.363, 10.306, 11.69], [7.402, 9.868, 14.097], [6.113, 4.802, 13.288], [1.115, 6.901, 16.619], [1.622, 5.424, 17.822], [2.839, 3.122, 15.297]]}, "structure_after_r2SCAN": {"cell_angstrom": [10.5, 10.5, 30.0], "elements": "Si O O Si Si Si Si O O Si Si O Si O O O O O O Si O O Si O O O O Si O Si O Si O O O O O O Si O O O Si O Si O Si Si O Si O Si Si O O Si O O O O O O O Si O Si O O O O O O O O O O Hf O O O O O O Hf Hf O Hf Hf Hf Hf O Hf O O Hf Hf Hf O O O O O O Hf Hf O O O O O O O Hf O O Hf O O O O O Hf O Hf O O O O O O O Hf O Hf O Hf Hf O O O Hf O Hf Hf Ti O Ti O Ti O O O Ti In In O O O O O O O O Ti Ti O O", "tags": "11100111110010101000110110011010100010101011100001110010100110110111010111121121121111111211121121112122112111212211122121112212122112112111221111111111111111111111111", "positions_angstrom": [[10.437, 1.372, 15.775], [4.682, 4.173, 12.728], [3.969, 8.923, 12.271], [3.596, 3.694, 6.641], [5.059, 10.08, 8.461], [6.164, 6.719, 15.664], [0.499, 4.501, 12.827], [6.522, 8.654, 11.535], [9.757, 1.153, 14.325], [8.892, 0.383, 13.196], [6.963, 6.134, 8.228], [6.933, 4.547, 8.519], [0.246, 9.73, 11.064], [4.485, 0.013, 5.25], [7.045, 3.516, 17.121], [4.47, 0.942, 7.764], [10.204, 3.207, 12.292], [0.477, 1.61, 7.908], [4.698, 9.013, 7.313], [1.615, 8.083, 7.1], [2.743, 6.361, 15.452], [10.224, 6.042, 9.363], [4.222, 6.594, 6.594], [8.757, 7.282, 11.243], [8.454, 3.712, 10.52], [10.227, 4.294, 7.25], [6.672, 10.283, 8.627], [5.2, 9.55, 11.437], [3.374, 4.908, 10.545], [5.058, 1.201, 6.247], [8.268, 1.47, 12.179], [3.952, 9.093, 5.849], [10.092, 10.452, 9.768], [4.401, 7.62, 5.313], [2.312, 8.982, 5.89], [0.42, 6.954, 7.027], [10.402, 4.762, 14.311], [8.428, 6.353, 7.526], [3.021, 3.664, 9.52], [5.656, 6.439, 7.336], [9.71, 9.812, 12.331], [4.059, 3.789, 8.188], [2.998, 1.994, 15.103], [3.196, 2.294, 10.34], [7.283, 3.282, 9.467], [4.502, 2.638, 5.797], [7.608, 0.792, 7.728], [0.862, 3.185, 7.725], [8.03, 2.126, 8.6], [7.184, 7.273, 11.013], [5.488, 6.621, 14.131], [10.234, 6.8, 10.776], [9.959, 5.845, 7.766], [2.048, 3.235, 6.625], [0.591, 8.175, 10.743], [10.395, 0.1, 8.162], [6.807, 7.134, 9.472], [1.39, 3.783, 9.151], [3.802, 5.15, 5.992], [4.574, 9.802, 9.97], [1.521, 1.466, 15.508], [8.996, 0.065, 7.299], [2.066, 4.144, 12.746], [3.315, 5.006, 12.168], [0.916, 9.347, 7.9], [8.636, 3.046, 11.969], [6.073, 2.711, 10.306], [5.542, 0.437, 12.286], [6.688, 1.162, 6.412], [0.271, 5.816, 11.922], [2.917, 7.122, 7.508], [6.579, 6.018, 11.82], [3.87, 8.186, 21.086], [1.098, 9.252, 20.007], [5.321, 0.922, 18.383], [7.206, 0.85, 24.663], [3.689, 7.712, 14.233], [3.293, 6.478, 12.727], [9.135, 6.626, 23.022], [5.1, 7.988, 16.023], [8.34, 9.048, 18.328], [10.4, 4.586, 22.281], [4.704, 3.42, 17.787], [3.075, 9.615, 19.77], [9.215, 5.765, 15.476], [6.818, 6.869, 18.66], [7.257, 10.9, 19.698], [8.635, 3.017, 18.262], [0.721, 2.932, 21.277], [5.733, 6.426, 23.532], [9.365, 7.882, 20.716], [6.065, 2.851, 21.703], [10.547, 7.837, 17.941], [4.046, 10.018, 23.49], [10.233, 9.715, 18.507], [10.778, 6.473, 21.711], [8.072, 8.204, 22.316], [4.427, 3.019, 20.479], [7.686, 7.42, 16.0], [10.536, 5.883, 19.768], [7.118, 5.428, 24.506], [7.795, 1.176, 17.798], [0.838, 8.127, 22.786], [5.966, 10.469, 23.472], [5.598, 7.598, 20.054], [6.832, 9.111, 20.675], [7.879, 3.293, 22.573], [8.001, 4.831, 19.213], [10.29, 3.156, 19.438], [6.568, 6.787, 21.723], [2.457, 3.089, 22.407], [10.442, 7.312, 15.397], [3.21, 1.161, 22.235], [6.531, 8.497, 23.642], [2.477, 8.765, 16.501], [4.265, 9.751, 16.825], [9.862, 2.575, 16.661], [6.851, 0.882, 21.855], [5.091, 4.713, 22.509], [4.002, 1.342, 16.243], [3.979, 7.158, 24.034], [3.458, 4.731, 21.377], [4.721, 5.646, 19.842], [8.946, 6.772, 18.837], [9.014, 9.884, 22.934], [10.358, 1.418, 22.378], [7.157, 2.461, 19.912], [9.37, 3.013, 24.612], [1.929, 4.285, 20.137], [2.306, 6.252, 22.0], [4.926, 1.904, 23.059], [3.512, 2.049, 18.862], [2.766, 10.727, 18.174], [8.648, 1.542, 23.493], [9.644, 5.263, 17.357], [10.633, 9.942, 21.725], [8.772, 4.669, 23.707], [1.983, 8.951, 13.897], [4.222, 10.901, 20.684], [1.976, 1.498, 20.412], [2.929, 8.285, 22.79], [1.924, 10.216, 22.538], [6.12, 4.887, 18.482], [3.37, 4.781, 16.688], [0.918, 4.56, 18.624], [2.194, 3.366, 17.81], [2.705, 10.184, 12.959], [9.328, 10.732, 20.064], [5.897, 0.372, 14.294], [4.372, 9.823, 14.576], [6.226, 10.422, 16.209], [4.51, 8.722, 18.647], [6.046, 1.92, 16.867], [4.677, 2.287, 11.679], [8.077, 9.463, 16.25], [10.089, 10.452, 16.593], [6.099, 2.029, 14.91], [3.296, 1.483, 13.572], [7.64, 3.805, 13.0], [7.236, 5.368, 14.988], [5.348, 5.642, 16.719], [1.602, 10.471, 11.558], [7.709, 10.128, 14.093], [6.336, 5.027, 13.268], [1.393, 7.349, 16.492], [1.913, 5.891, 17.706], [3.192, 3.583, 15.2]]}, "run_times": ["melt and quench of 2 cells with the learned potential PET-MAD, 64 runs (167 atoms): 2,274 to 6,223 s each on 4 vCPUs (AMD EPYC, Intel Xeon).", "r²SCAN relaxation, 128 runs (167 atoms): 106 to 886 s each on 16 vCPUs (AMD EPYC, Intel Xeon).", "HSE06 single point, 4 runs (167 atoms): 436 to 831 s each on 16 vCPUs (AMD EPYC, Intel Xeon)."]}